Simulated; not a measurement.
{"formula": "CaY2Rh3", "space_group": "P4/mmm", "property": "electric field gradients and quadrupole couplings", "method": {"name": "r²SCAN", "program": "dft", "known_error": "In our tests on 74 crystals, 83 quadrupole couplings of various elements lay typically 10% from the measured ones, and within 25% four times in five, though small ones can be far off."}, "notes": ["The gradients are for atoms at rest. Vzz is the tensor's principal value of largest size. A coupling is the size of eQVzz/h, for the isotope's tabulated quadrupole moment Q (Stone, IAEA, INDC(NDS)-0833, 2021). A site's number counts its element's sites in the structure's order."], "caution": "Some of these results are doubtful; see the notes after them.", "structure": {"cell": {"a": 3.412, "c": 10.257}, "sites": [["Ca", "1a", 0, 0, 0], ["Y", "2g", 0, 0, 0.3321], ["Rh", "1d", 0.5, 0.5, 0.5], ["Rh", "2h", 0.5, 0.5, 0.1791]], "relaxed_in": "r²SCAN", "starting_structure": "a calculated one from the Open Quantum Materials Database"}, "values": {"sites": {"Ca": {"Vzz_1e21_V_per_m2": -0.37, "asymmetry": 0.0, "Vzz_axis": "along c", "isotope": "43Ca", "quadrupole_coupling_size_MHz": 0.367, "highest_NQR_line_MHz": 0.079}, "Y": {"Vzz_1e21_V_per_m2": 0.78, "asymmetry": 0.0}, "Rh1": {"Vzz_1e21_V_per_m2": null}, "Rh2": {"Vzz_1e21_V_per_m2": null}}}, "ground_state": {"method": "r²SCAN", "program": "dft", "energy_above_hull_meV_per_atom": 5, "magnetic_order": "none"}, "notes_on_the_results": {"notes": ["In 10²¹ V/m², Vzz comes out as −0.34 (asymmetry 0.00) at Rh1 and −0.01 (asymmetry 0.00) at Rh2. That isn't given as a value, since it changes much with the k-points.", "At Ca, a coarser mesh of k-points changes the gradient by 17%.", "At Y, a coarser mesh of k-points may change the gradient by up to a quarter, or by 0.04 × 10²¹ V/m² where it is small."]}, "run_times": {"this_property": ["r²SCAN single point with electric field gradients (6 atoms, 3,240 k-points): 10 s on 16 vCPUs (AMD EPYC).", "r²SCAN single point with electric field gradients (6 atoms, 1,568 k-points): 20 s on 4 vCPUs (AMD EPYC).", "Together these used 4.0 vCPU-minutes."]}}